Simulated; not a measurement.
{"formula": "Ba6Mg11F34", "space_group": "P-1", "property": "infrared spectrum", "method": {"name": "r²SCAN, from the harmonic vibrations at Γ and the Born charges", "program": "dft", "known_error": "In our tests of r²SCAN on 200 measured infrared and Raman lines of 41 crystals, half of the frequencies were within 1.6% and nine in ten within 7%, soft ones worst, but no intensity was compared with a measurement."}, "notes": ["By symmetry, the optical modes are 75Ag, seen in Raman spectra alone; and 75Au, seen in infrared spectra alone.", "Only a few kinds of bond are examined in naming a mode's motion, so it may also stretch others.", "The lines are at their harmonic, transverse frequencies. Stability away from Γ wasn't calculated. Intensities are areas, averaged over directions and for a mole of the formula as it's written. A relative one has the largest as 100, and is null where symmetry forbids the line. Only the main shares of the kinetic energy are given.", "The remaining notes are on the crystal's structure and ground state.", "The gap of a halide in r²SCAN is typically 25 to 35% too narrow, by our tests."], "values": {"infrared_active_lines": 75, "strongest_line_cm-1": 423, "its_intensity_km_per_mol": 1036, "total_intensity_km_per_mol": 12822, "highest_polar_longitudinal_frequency_cm-1": 586, "lines": [{"frequency_cm-1": 59, "symmetry": "Ag", "relative_intensity": null, "raman_active": true, "kinetic_energy": "Ba 84%"}, {"frequency_cm-1": 65, "symmetry": "Au", "relative_intensity": 4, "raman_active": false, "kinetic_energy": "Ba 77%, F 19%"}, {"frequency_cm-1": 66, "symmetry": "Ag", "relative_intensity": null, "raman_active": true, "kinetic_energy": "Ba 60%, F 35%"}, {"frequency_cm-1": 67, "symmetry": "Ag", "relative_intensity": null, "raman_active": true, "kinetic_energy": "Ba 61%, F 35%"}, {"frequency_cm-1": 71, "symmetry": "Ag", "relative_intensity": null, "raman_active": true, "kinetic_energy": "Ba 91%"}, {"frequency_cm-1": 72, "symmetry": "Au", "relative_intensity": 5, "raman_active": false, "kinetic_energy": "Ba 84%"}, {"frequency_cm-1": 75, "symmetry": "Ag", "relative_intensity": null, "raman_active": true, "kinetic_energy": "Ba 76%, F 20%"}, {"frequency_cm-1": 79, "symmetry": "Au", "relative_intensity": 6, "raman_active": false, "kinetic_energy": "Ba 72%, F 23%"}, {"frequency_cm-1": 83, "symmetry": "Ag", "relative_intensity": null, "raman_active": true, "kinetic_energy": "Ba 73%, F 24%"}, {"frequency_cm-1": 84, "symmetry": "Au", "relative_intensity": 6, "raman_active": false, "kinetic_energy": "Ba 81%, F 15%"}, {"frequency_cm-1": 84, "symmetry": "Ag", "relative_intensity": null, "raman_active": true, "kinetic_energy": "Ba 63%, F 32%"}, {"frequency_cm-1": 88, "symmetry": "Au", "relative_intensity": 16, "raman_active": false, "kinetic_energy": "F 47%, Ba 45%"}, {"frequency_cm-1": 90, "symmetry": "Ag", "relative_intensity": null, "raman_active": true, "kinetic_energy": "Ba 81%"}, {"frequency_cm-1": 94, "symmetry": "Au", "relative_intensity": 13, "raman_active": false, "kinetic_energy": "Ba 64%, F 30%"}, {"frequency_cm-1": 97, "symmetry": "Ag", "relative_intensity": null, "raman_active": true, "kinetic_energy": "F 74%, Ba 23%"}, {"frequency_cm-1": 97, "symmetry": "Au", "relative_intensity": 14, "raman_active": false, "kinetic_energy": "F 46%, Ba 44%"}, {"frequency_cm-1": 105, "symmetry": "Ag", "relative_intensity": null, "raman_active": true, "kinetic_energy": "F 60%, Ba 31%"}, {"frequency_cm-1": 106, "symmetry": "Au", "relative_intensity": 28, "raman_active": false, "kinetic_energy": "F 51%, Ba 38%"}, {"frequency_cm-1": 110, "symmetry": "Au", "relative_intensity": 10, "raman_active": false, "kinetic_energy": "Ba 47%, F 45%"}, {"frequency_cm-1": 112, "symmetry": "Ag", "relative_intensity": null, "raman_active": true, "kinetic_energy": "F 55%, Ba 38%"}, {"frequency_cm-1": 115, "symmetry": "Ag", "relative_intensity": null, "raman_active": true, "kinetic_energy": "Ba 66%, F 28%"}, {"frequency_cm-1": 118, "symmetry": "Au", "relative_intensity": 17, "raman_active": false, "kinetic_energy": "Ba 47%, F 45%"}, {"frequency_cm-1": 122, "symmetry": "Ag", "relative_intensity": null, "raman_active": true, "kinetic_energy": "Ba 46%, F 45%"}, {"frequency_cm-1": 128, "symmetry": "Au", "relative_intensity": 9, "raman_active": false, "kinetic_energy": "F 65%, Ba 23%"}, {"frequency_cm-1": 130, "symmetry": "Au", "relative_intensity": 8, "raman_active": false, "kinetic_energy": "F 69%, Ba 20%"}, {"frequency_cm-1": 135, "symmetry": "Ag", "relative_intensity": null, "raman_active": true, "kinetic_energy": "F 72%, Ba 16%"}, {"frequency_cm-1": 137, "symmetry": "Au", "relative_intensity": 11, "raman_active": false, "kinetic_energy": "F 73%, Ba 20%"}, {"frequency_cm-1": 140, "symmetry": "Ag", "relative_intensity": null, "raman_active": true, "kinetic_energy": "F 77%, Mg 18%"}, {"frequency_cm-1": 145, "symmetry": "Au", "relative_intensity": 3, "raman_active": false, "kinetic_energy": "F 83%"}, {"frequency_cm-1": 147, "symmetry": "Au", "relative_intensity": 13, "raman_active": false, "kinetic_energy": "F 79%"}, {"frequency_cm-1": 149, "symmetry": "Ag", "relative_intensity": null, "raman_active": true, "kinetic_energy": "F 75%, Mg 15%"}, {"frequency_cm-1": 154, "symmetry": "Ag", "relative_intensity": null, "raman_active": true, "kinetic_energy": "F 89%"}, {"frequency_cm-1": 159, "symmetry": "Au", "relative_intensity": 15, "raman_active": false, "kinetic_energy": "F 73%, Ba 16%"}, {"frequency_cm-1": 161, "symmetry": "Ag", "relative_intensity": null, "raman_active": true, "kinetic_energy": "F 88%"}, {"frequency_cm-1": 161, "symmetry": "Ag", "relative_intensity": null, "raman_active": true, "kinetic_energy": "F 80%"}, {"frequency_cm-1": 163, "symmetry": "Au", "relative_intensity": 4, "raman_active": false, "kinetic_energy": "F 81%, Mg 15%"}, {"frequency_cm-1": 167, "symmetry": "Au", "relative_intensity": 2, "raman_active": false, "kinetic_energy": "F 79%"}, {"frequency_cm-1": 170, "symmetry": "Ag", "relative_intensity": null, "raman_active": true, "kinetic_energy": "F 70%, Mg 25%"}, {"frequency_cm-1": 175, "symmetry": "Ag", "relative_intensity": null, "raman_active": true, "kinetic_energy": "F 91%"}, {"frequency_cm-1": 179, "symmetry": "Au", "relative_intensity": 0, "raman_active": false, "kinetic_energy": "F 88%"}, {"frequency_cm-1": 181, "symmetry": "Au", "relative_intensity": 2, "raman_active": false, "kinetic_energy": "F 89%"}, {"frequency_cm-1": 182, "symmetry": "Ag", "relative_intensity": null, "raman_active": true, "kinetic_energy": "F 85%"}, {"frequency_cm-1": 184, "symmetry": "Ag", "relative_intensity": null, "raman_active": true, "kinetic_energy": "F 77%, Mg 18%"}, {"frequency_cm-1": 186, "symmetry": "Au", "relative_intensity": 2, "raman_active": false, "kinetic_energy": "F 91%"}, {"frequency_cm-1": 190, "symmetry": "Ag", "relative_intensity": null, "raman_active": true, "kinetic_energy": "F 84%"}, {"frequency_cm-1": 190, "symmetry": "Au", "relative_intensity": 2, "raman_active": false, "kinetic_energy": "F 89%"}, {"frequency_cm-1": 193, "symmetry": "Ag", "relative_intensity": null, "raman_active": true, "kinetic_energy": "F 81%, Mg 16%"}, {"frequency_cm-1": 194, "symmetry": "Au", "relative_intensity": 9, "raman_active": false, "kinetic_energy": "F 84%"}, {"frequency_cm-1": 197, "symmetry": "Au", "relative_intensity": 2, "raman_active": false, "kinetic_energy": "F 82%, Mg 16%"}, {"frequency_cm-1": 199, "symmetry": "Ag", "relative_intensity": null, "raman_active": true, "kinetic_energy": "F 79%, Mg 17%"}, {"frequency_cm-1": 202, "symmetry": "Au", "relative_intensity": 12, "raman_active": false, "kinetic_energy": "F 87%"}, {"frequency_cm-1": 203, "symmetry": "Ag", "relative_intensity": null, "raman_active": true, "kinetic_energy": "F 82%, Mg 17%"}, {"frequency_cm-1": 211, "symmetry": "Ag", "relative_intensity": null, "raman_active": true, "kinetic_energy": "F 89%"}, {"frequency_cm-1": 212, "symmetry": "Au", "relative_intensity": 5, "raman_active": false, "kinetic_energy": "F 85%"}, {"frequency_cm-1": 213, "symmetry": "Ag", "relative_intensity": null, "raman_active": true, "kinetic_energy": "F 84%"}, {"frequency_cm-1": 216, "symmetry": "Au", "relative_intensity": 9, "raman_active": false, "kinetic_energy": "F 77%, Mg 21%"}, {"frequency_cm-1": 219, "symmetry": "Ag", "relative_intensity": null, "raman_active": true, "kinetic_energy": "F 89%"}, {"frequency_cm-1": 219, "symmetry": "Au", "relative_intensity": 5, "raman_active": false, "kinetic_energy": "F 85%"}, {"frequency_cm-1": 221, "symmetry": "Au", "relative_intensity": 1, "raman_active": false, "kinetic_energy": "F 84%, Mg 15%"}, {"frequency_cm-1": 224, "symmetry": "Au", "relative_intensity": 1, "raman_active": false, "kinetic_energy": "F 87%"}, {"frequency_cm-1": 226, "symmetry": "Ag", "relative_intensity": null, "raman_active": true, "kinetic_energy": "F 82%, Mg 16%"}, {"frequency_cm-1": 228, "symmetry": "Au", "relative_intensity": 5, "raman_active": false, "kinetic_energy": "F 88%"}, {"frequency_cm-1": 230, "symmetry": "Ag", "relative_intensity": null, "raman_active": true, "kinetic_energy": "F 85%"}, {"frequency_cm-1": 237, "symmetry": "Ag", "relative_intensity": null, "raman_active": true, "kinetic_energy": "F 87%"}, {"frequency_cm-1": 237, "symmetry": "Au", "relative_intensity": 4, "raman_active": false, "kinetic_energy": "F 85%"}, {"frequency_cm-1": 240, "symmetry": "Ag", "relative_intensity": null, "raman_active": true, "kinetic_energy": "F 79%, Mg 20%"}, {"frequency_cm-1": 242, "symmetry": "Au", "relative_intensity": 4, "raman_active": false, "kinetic_energy": "F 76%, Mg 23%"}, {"frequency_cm-1": 250, "symmetry": "Ag", "relative_intensity": null, "raman_active": true, "kinetic_energy": "F 84%, Mg 16%"}, {"frequency_cm-1": 253, "symmetry": "Ag", "relative_intensity": null, "raman_active": true, "kinetic_energy": "F 77%, Mg 22%"}, {"frequency_cm-1": 254, "symmetry": "Au", "relative_intensity": 46, "raman_active": false, "kinetic_energy": "F 69%, Mg 31%"}, {"frequency_cm-1": 256, "symmetry": "Au", "relative_intensity": 4, "raman_active": false, "kinetic_energy": "F 86%"}, {"frequency_cm-1": 257, "symmetry": "Ag", "relative_intensity": null, "raman_active": true, "kinetic_energy": "F 83%, Mg 17%"}, {"frequency_cm-1": 258, "symmetry": "Ag", "relative_intensity": null, "raman_active": true, "kinetic_energy": "F 91%"}, {"frequency_cm-1": 263, "symmetry": "Au", "relative_intensity": 6, "raman_active": false, "kinetic_energy": "F 84%, Mg 15%"}, {"frequency_cm-1": 264, "symmetry": "Ag", "relative_intensity": null, "raman_active": true, "kinetic_energy": "F 78%, Mg 21%"}, {"frequency_cm-1": 267, "symmetry": "Au", "relative_intensity": 19, "raman_active": false, "kinetic_energy": "F 81%, Mg 18%"}, {"frequency_cm-1": 270, "symmetry": "Au", "relative_intensity": 20, "raman_active": false, "kinetic_energy": "F 62%, Mg 37%"}, {"frequency_cm-1": 271, "symmetry": "Ag", "relative_intensity": null, "raman_active": true, "kinetic_energy": "F 90%"}, {"frequency_cm-1": 278, "symmetry": "Au", "relative_intensity": 10, "raman_active": false, "kinetic_energy": "F 84%, Mg 15%"}, {"frequency_cm-1": 279, "symmetry": "Ag", "relative_intensity": null, "raman_active": true, "kinetic_energy": "F 79%, Mg 20%"}, {"frequency_cm-1": 284, "symmetry": "Au", "relative_intensity": 12, "raman_active": false, "kinetic_energy": "F 72%, Mg 27%"}, {"frequency_cm-1": 285, "symmetry": "Ag", "relative_intensity": null, "raman_active": true, "kinetic_energy": "F 87%"}, {"frequency_cm-1": 287, "symmetry": "Au", "relative_intensity": 8, "raman_active": false, "kinetic_energy": "F 80%, Mg 20%"}, {"frequency_cm-1": 292, "symmetry": "Ag", "relative_intensity": null, "raman_active": true, "kinetic_energy": "F 74%, Mg 24%"}, {"frequency_cm-1": 293, "symmetry": "Au", "relative_intensity": 26, "raman_active": false, "kinetic_energy": "F 81%, Mg 19%"}, {"frequency_cm-1": 295, "symmetry": "Au", "relative_intensity": 4, "raman_active": false, "kinetic_energy": "F 65%, Mg 35%"}, {"frequency_cm-1": 295, "symmetry": "Ag", "relative_intensity": null, "raman_active": true, "kinetic_energy": "F 88%"}, {"frequency_cm-1": 301, "symmetry": "Ag", "relative_intensity": null, "raman_active": true, "kinetic_energy": "F 79%, Mg 20%"}, {"frequency_cm-1": 302, "symmetry": "Au", "relative_intensity": 24, "raman_active": false, "kinetic_energy": "F 79%, Mg 20%"}, {"frequency_cm-1": 311, "symmetry": "Ag", "relative_intensity": null, "raman_active": true, "kinetic_energy": "F 78%, Mg 21%"}, {"frequency_cm-1": 311, "symmetry": "Au", "relative_intensity": 25, "raman_active": false, "kinetic_energy": "F 73%, Mg 26%"}, {"frequency_cm-1": 314, "symmetry": "Au", "relative_intensity": 14, "raman_active": false, "kinetic_energy": "F 73%, Mg 27%"}, {"frequency_cm-1": 319, "symmetry": "Au", "relative_intensity": 16, "raman_active": false, "kinetic_energy": "F 79%, Mg 20%"}, {"frequency_cm-1": 320, "symmetry": "Ag", "relative_intensity": null, "raman_active": true, "kinetic_energy": "F 89%", "motion": "stretches Mg–F"}, {"frequency_cm-1": 325, "symmetry": "Ag", "relative_intensity": null, "raman_active": true, "kinetic_energy": "F 89%"}, {"frequency_cm-1": 326, "symmetry": "Ag", "relative_intensity": null, "raman_active": true, "kinetic_energy": "F 90%"}, {"frequency_cm-1": 333, "symmetry": "Au", "relative_intensity": 11, "raman_active": false, "kinetic_energy": "F 80%, Mg 20%"}, {"frequency_cm-1": 338, "symmetry": "Ag", "relative_intensity": null, "raman_active": true, "kinetic_energy": "F 72%, Mg 27%"}, {"frequency_cm-1": 338, "symmetry": "Au", "relative_intensity": 2, "raman_active": false, "kinetic_energy": "F 69%, Mg 31%"}, {"frequency_cm-1": 342, "symmetry": "Au", "relative_intensity": 10, "raman_active": false, "kinetic_energy": "F 90%"}, {"frequency_cm-1": 347, "symmetry": "Ag", "relative_intensity": null, "raman_active": true, "kinetic_energy": "F 81%, Mg 19%"}, {"frequency_cm-1": 349, "symmetry": "Au", "relative_intensity": 17, "raman_active": false, "kinetic_energy": "F 83%, Mg 16%"}, {"frequency_cm-1": 350, "symmetry": "Ag", "relative_intensity": null, "raman_active": true, "kinetic_energy": "F 94%"}, {"frequency_cm-1": 356, "symmetry": "Au", "relative_intensity": 36, "raman_active": false, "kinetic_energy": "F 75%, Mg 25%", "motion": "stretches Mg–F"}, {"frequency_cm-1": 357, "symmetry": "Ag", "relative_intensity": null, "raman_active": true, "kinetic_energy": "F 67%, Mg 33%"}, {"frequency_cm-1": 364, "symmetry": "Ag", "relative_intensity": null, "raman_active": true, "kinetic_energy": "F 79%, Mg 20%", "motion": "stretches Mg–F"}, {"frequency_cm-1": 367, "symmetry": "Au", "relative_intensity": 8, "raman_active": false, "kinetic_energy": "F 66%, Mg 34%", "motion": "stretches Mg–F"}, {"frequency_cm-1": 369, "symmetry": "Ag", "relative_intensity": null, "raman_active": true, "kinetic_energy": "F 80%, Mg 20%"}, {"frequency_cm-1": 373, "symmetry": "Ag", "relative_intensity": null, "raman_active": true, "kinetic_energy": "F 72%, Mg 28%", "motion": "stretches Mg–F"}, {"frequency_cm-1": 381, "symmetry": "Ag", "relative_intensity": null, "raman_active": true, "kinetic_energy": "F 83%, Mg 16%", "motion": "stretches Mg–F"}, {"frequency_cm-1": 382, "symmetry": "Au", "relative_intensity": 14, "raman_active": false, "kinetic_energy": "F 88%", "motion": "stretches Mg–F"}, {"frequency_cm-1": 388, "symmetry": "Au", "relative_intensity": 25, "raman_active": false, "kinetic_energy": "F 65%, Mg 35%", "motion": "stretches Mg–F"}, {"frequency_cm-1": 396, "symmetry": "Au", "relative_intensity": 32, "raman_active": false, "kinetic_energy": "F 53%, Mg 47%", "motion": "stretches Mg–F"}, {"frequency_cm-1": 397, "symmetry": "Ag", "relative_intensity": null, "raman_active": true, "kinetic_energy": "F 65%, Mg 35%", "motion": "stretches Mg–F"}, {"frequency_cm-1": 406, "symmetry": "Au", "relative_intensity": 12, "raman_active": false, "kinetic_energy": "F 59%, Mg 40%", "motion": "stretches Mg–F"}, {"frequency_cm-1": 408, "symmetry": "Ag", "relative_intensity": null, "raman_active": true, "kinetic_energy": "F 63%, Mg 37%", "motion": "stretches Mg–F"}, {"frequency_cm-1": 411, "symmetry": "Au", "relative_intensity": 5, "raman_active": false, "kinetic_energy": "Mg 62%, F 38%", "motion": "stretches Mg–F"}, {"frequency_cm-1": 419, "symmetry": "Ag", "relative_intensity": null, "raman_active": true, "kinetic_energy": "F 72%, Mg 28%", "motion": "stretches Mg–F"}, {"frequency_cm-1": 420, "symmetry": "Au", "relative_intensity": 8, "raman_active": false, "kinetic_energy": "F 71%, Mg 29%", "motion": "stretches Mg–F"}, {"frequency_cm-1": 423, "symmetry": "Au", "relative_intensity": 100, "raman_active": false, "kinetic_energy": "F 53%, Mg 47%", "motion": "stretches Mg–F"}, {"frequency_cm-1": 426, "symmetry": "Au", "relative_intensity": 11, "raman_active": false, "kinetic_energy": "F 59%, Mg 41%", "motion": "stretches Mg–F"}, {"frequency_cm-1": 431, "symmetry": "Ag", "relative_intensity": null, "raman_active": true, "kinetic_energy": "F 61%, Mg 39%", "motion": "stretches Mg–F"}, {"frequency_cm-1": 439, "symmetry": "Ag", "relative_intensity": null, "raman_active": true, "kinetic_energy": "F 61%, Mg 39%", "motion": "stretches Mg–F"}, {"frequency_cm-1": 444, "symmetry": "Ag", "relative_intensity": null, "raman_active": true, "kinetic_energy": "F 62%, Mg 38%", "motion": "stretches Mg–F"}, {"frequency_cm-1": 445, "symmetry": "Au", "relative_intensity": 47, "raman_active": false, "kinetic_energy": "F 56%, Mg 43%", "motion": "stretches Mg–F"}, {"frequency_cm-1": 447, "symmetry": "Ag", "relative_intensity": null, "raman_active": true, "kinetic_energy": "F 63%, Mg 37%", "motion": "stretches Mg–F"}, {"frequency_cm-1": 450, "symmetry": "Ag", "relative_intensity": null, "raman_active": true, "kinetic_energy": "Mg 51%, F 49%", "motion": "stretches Mg–F"}, {"frequency_cm-1": 451, "symmetry": "Au", "relative_intensity": 72, "raman_active": false, "kinetic_energy": "F 56%, Mg 44%", "motion": "stretches Mg–F"}, {"frequency_cm-1": 456, "symmetry": "Au", "relative_intensity": 19, "raman_active": false, "kinetic_energy": "F 52%, Mg 48%", "motion": "stretches Mg–F"}, {"frequency_cm-1": 459, "symmetry": "Au", "relative_intensity": 37, "raman_active": false, "kinetic_energy": "Mg 53%, F 47%", "motion": "stretches Mg–F"}, {"frequency_cm-1": 461, "symmetry": "Ag", "relative_intensity": null, "raman_active": true, "kinetic_energy": "F 57%, Mg 42%", "motion": "stretches Mg–F"}, {"frequency_cm-1": 462, "symmetry": "Ag", "relative_intensity": null, "raman_active": true, "kinetic_energy": "F 51%, Mg 49%", "motion": "stretches Mg–F"}, {"frequency_cm-1": 469, "symmetry": "Au", "relative_intensity": 29, "raman_active": false, "kinetic_energy": "F 59%, Mg 40%", "motion": "stretches Mg–F"}, {"frequency_cm-1": 474, "symmetry": "Au", "relative_intensity": 68, "raman_active": false, "kinetic_energy": "F 55%, Mg 44%", "motion": "stretches Mg–F"}, {"frequency_cm-1": 474, "symmetry": "Ag", "relative_intensity": null, "raman_active": true, "kinetic_energy": "F 57%, Mg 43%", "motion": "stretches Mg–F"}, {"frequency_cm-1": 477, "symmetry": "Au", "relative_intensity": 23, "raman_active": false, "kinetic_energy": "F 51%, Mg 49%", "motion": "stretches Mg–F"}, {"frequency_cm-1": 485, "symmetry": "Ag", "relative_intensity": null, "raman_active": true, "kinetic_energy": "F 54%, Mg 46%", "motion": "stretches Mg–F"}, {"frequency_cm-1": 485, "symmetry": "Au", "relative_intensity": 7, "raman_active": false, "kinetic_energy": "F 52%, Mg 47%", "motion": "stretches Mg–F"}, {"frequency_cm-1": 485, "symmetry": "Au", "relative_intensity": 40, "raman_active": false, "kinetic_energy": "F 59%, Mg 41%", "motion": "stretches Mg–F"}, {"frequency_cm-1": 485, "symmetry": "Ag", "relative_intensity": null, "raman_active": true, "kinetic_energy": "F 53%, Mg 47%", "motion": "stretches Mg–F"}, {"frequency_cm-1": 497, "symmetry": "Ag", "relative_intensity": null, "raman_active": true, "kinetic_energy": "Mg 51%, F 49%", "motion": "stretches Mg–F"}, {"frequency_cm-1": 506, "symmetry": "Ag", "relative_intensity": null, "raman_active": true, "kinetic_energy": "F 67%, Mg 33%", "motion": "stretches Mg–F"}, {"frequency_cm-1": 509, "symmetry": "Au", "relative_intensity": 45, "raman_active": false, "kinetic_energy": "F 52%, Mg 48%", "motion": "stretches Mg–F"}, {"frequency_cm-1": 520, "symmetry": "Au", "relative_intensity": 25, "raman_active": false, "kinetic_energy": "F 58%, Mg 42%", "motion": "stretches Mg–F"}, {"frequency_cm-1": 524, "symmetry": "Au", "relative_intensity": 33, "raman_active": false, "kinetic_energy": "F 60%, Mg 39%", "motion": "stretches Mg–F"}, {"frequency_cm-1": 533, "symmetry": "Ag", "relative_intensity": null, "raman_active": true, "kinetic_energy": "F 60%, Mg 39%", "motion": "stretches Mg–F"}, {"frequency_cm-1": 543, "symmetry": "Au", "relative_intensity": 6, "raman_active": false, "kinetic_energy": "F 54%, Mg 45%", "motion": "stretches Mg–F"}, {"frequency_cm-1": 544, "symmetry": "Ag", "relative_intensity": null, "raman_active": true, "kinetic_energy": "F 53%, Mg 46%", "motion": "stretches Mg–F"}, {"frequency_cm-1": 546, "symmetry": "Au", "relative_intensity": 8, "raman_active": false, "kinetic_energy": "Mg 51%, F 49%", "motion": "stretches Mg–F"}, {"frequency_cm-1": 550, "symmetry": "Ag", "relative_intensity": null, "raman_active": true, "kinetic_energy": "F 52%, Mg 47%", "motion": "stretches Mg–F"}]}, "structure": {"cell": {"a": 7.495, "b": 9.895, "c": 10.016, "alpha": 81.48, "beta": 72.27, "gamma": 71.82}, "sites": [["Ba", "2i", 0.212, 0.6358, 0.8444], ["Ba", "2i", 0.3257, 0.3454, 0.5314], ["Ba", "2i", 0.3615, 0.0959, 0.2305], ["Mg", "1a", 0, 0, 0], ["Mg", "2i", 0.1071, 0.7504, 0.5103], ["Mg", "2i", 0.1836, 0.4877, 0.2076], ["Mg", "2i", 0.1905, 0.0043, 0.6848], ["Mg", "2i", 0.2696, 0.2549, 0.8918], ["Mg", "2i", 0.3036, 0.7525, 0.1997], ["F", "2i", 0.0512, 0.371, 0.3601], ["F", "2i", 0.0554, 0.8641, 0.6704], ["F", "2i", 0.0603, 0.8926, 0.174], ["F", "2i", 0.0729, 0.4016, 0.8172], ["F", "2i", 0.1164, 0.1445, 0.0257], ["F", "2i", 0.1424, 0.1367, 0.5258], ["F", "2i", 0.156, 0.6266, 0.3492], ["F", "2i", 0.1999, 0.3719, 0.0569], ["F", "2i", 0.2401, 0.8968, 0.8666], ["F", "2i", 0.2648, 0.8539, 0.3647], ["F", "2i", 0.3072, 0.62, 0.0754], ["F", "2i", 0.3209, 0.1349, 0.7346], ["F", "2i", 0.3283, 0.6127, 0.5662], ["F", "2i", 0.42, 0.3602, 0.245], ["F", "2i", 0.4429, 0.3681, 0.7693], ["F", "2i", 0.4443, 0.882, 0.5967], ["F", "2i", 0.4785, 0.8619, 0.0719]], "relaxed_in": "r²SCAN", "starting_structure": "a measured one from the Crystallography Open Database"}, "ground_state": {"method": "r²SCAN", "program": "dft", "energy_above_hull_meV_per_atom": 2, "magnetic_order": "none"}, "notes_on_the_results": {"notes": ["The Born charges, as means over directions and each element's atoms, are 2.61 for Ba, 2.01 for Mg and −1.11 for F. A line's dipole needn't follow from the mean Born charges, since their principal values run from −1.44 to −0.80 for F."]}, "run_times": {"this_property": ["r²SCAN DFPT Γ-point phonons, permittivity and Born charges with their ground state (51 atoms, 18 k-points, further k-points of its own for the field's response): 3.9 min on 16 vCPUs (AMD EPYC)."]}}